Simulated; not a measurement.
{"formula": "Ca2Cu7In12", "space_group": "P-3", "property": "relaxed structure and formation energy", "method": {"name": "r²SCAN", "program": "dft", "known_error": "On alloys and other crystals with few anions or none in our tests, it missed measured formation enthalpies by 0.05 eV per atom and volumes by 1.5% on average. Its competing phases and elements may have used any of our builds. Put on one zero, their energies agreed within 0.13 meV per atom in nine of ten, but about one magnetic run in fifty ended in another state."}, "notes": ["A learned potential took the relaxation's first steps, and DFT finished it. No distortion of lower symmetry was looked for, except any that an order of spins or orbitals brings, so the crystal may be unstable against one.", "The hull is built from a list of measured and predicted phases of these elements, in the same method. Most of those were relaxed by a learned potential and then loosely by DFT, which in a few left the potential's cell as it was.", "In our tests the cohesive energies of 22 transition metals missed by 0.4 eV per atom on average, and a compound carries its elements' errors in proportion.", "The states at the Fermi level are averaged over about 0.1 eV.", "A label such as Cu1 counts that element's sites, in the structure's order.", "The formation energy is relative to fcc Ca, fcc Cu and tetragonal In.", "Our list of phases has no other structure of this formula, so none was compared."], "structure": {"cell": {"a": 10.856, "c": 4.244}, "sites": [["Ca", "2d", "1/3", "2/3", 0.2385], ["Cu", "1a", 0, 0, 0], ["Cu", "6g", 0.1242, 0.4134, 0.7426], ["In", "6g", 0.0585, 0.6165, 0.7493], ["In", "6g", 0.1151, 0.8518, 0.2476]], "relaxed_in": "r²SCAN", "before_relaxation": {"source": "a calculated one from the Alexandria database", "space_group": "P-3", "cell": {"a": 10.97, "c": 4.337}, "sites": [["Ca", "2d", "1/3", "2/3", 0.2401], ["Cu", "1a", 0, 0, 0], ["Cu", "6g", 0.127, 0.4152, 0.7426], ["In", "6g", 0.0562, 0.6152, 0.7504], ["In", "6g", 0.1143, 0.8516, 0.2503]]}}, "values": {"formation_energy_eV_per_atom": -0.143, "energy_above_hull_meV_per_atom": 73, "cohesive_energy_eV_per_atom": 3.01, "band_gap_eV": 0.0, "states_at_fermi_level_per_eV_per_atom": 0.34, "unenhanced_sommerfeld_coefficient_mJ_per_K2_per_mol_of_atoms": 0.79, "density_g_per_cm3": 7.29, "volume_Å3_per_atom": 20.63, "magnetic_order": "none", "dimensions_of_bonding": 3, "is_polar": false, "nearest_neighbours_Å": {"Cu–In": 2.64, "Ca–Cu": 3.3}, "neighbours": {"Ca": "6 Cu (3 at 3.30 and 3 at 3.32 Å) and 12 In (3 at 3.45, 3 at 3.50 and 6 at 3.80 Å)", "Cu1": "6 In at 2.70 Å", "Cu2": "7 In at 2.64 to 2.84 Å and 2 Ca at 3.30 and 3.32 Å", "In1": "4 Cu at 2.64 to 2.84 Å, 5 In at 3.05 to 3.14 Å and 3 Ca (1 at 3.45, 1 at 3.50 and 1 at 3.80 Å)", "In2": "4 Cu (1 at 2.70, 2 at 2.75 and 1 at 2.78 Å), 7 In at 3.11 to 3.28 Å and 1 Ca at 3.80 Å"}, "lowest_mixture_of_other_formulas": [{"formula": "CuIn", "space_group": "P6/mmm", "share_of_atoms": 0.571, "formation_energy_eV_per_atom": -0.061, "structure_is_from": "Alexandria"}, {"formula": "CaIn2", "space_group": "P6_3/mmc", "share_of_atoms": 0.286, "formation_energy_eV_per_atom": -0.594, "structure_is_from": "the Materials Project"}, {"formula": "CuIn2", "space_group": "Fm-3m", "share_of_atoms": 0.143, "formation_energy_eV_per_atom": -0.078, "structure_is_by_analogy": true}], "energy_above_that_mixture_meV_per_atom": 73}, "notes_on_the_results": {"notes": ["No lower state came from starting with parallel or opposed spins."]}, "run_times": {"relaxation_and_ground_state": ["The learned potential PET-MAD, first guess at the structure, which DFT may not use (21 atoms): 14 s on 4 vCPUs (AMD EPYC).", "r²SCAN single point, 2 runs (21 atoms): 29 s (81 k-points, light settings) and 41 s (24 k-points, spin-polarised) on 4 vCPUs (Intel Xeon).", "r²SCAN single point, 11 runs: from 10 s (21 atoms, 96 k-points, light settings) to 86 s (42 atoms, 72 k-points, spin-polarised, light settings) on 16 vCPUs (Intel Xeon), summing to 5.0 min.", "r²SCAN relaxation (21 atoms, 84 k-points, 4 steps): 18 s on 16 vCPUs (Intel Xeon).", "r²SCAN single point with band energies (21 atoms, 144 k-points, bands at 104 k-points): 52 s on 16 vCPUs (Intel Xeon).", "Together these used 1.7 vCPU-hours."]}}